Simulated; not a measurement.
{"fragment": "CHCHCHCHC", "formula": "C5H4", "face": "RuAl(110)", "about": "Part of a network of reactions for the thermal atomic layer deposition of RuAl on itself. The slab was cut from the crystal at rev-vdW-DF2's lattice (a = 2.993 Å), and is 6.3 Å thick, with its lowest 50% of atoms held and Al and Ru outermost. In rev-vdW-DF2 its surface energy is 42% above that of the lowest face that was tried, (100), at chemical potentials midway between those of the film's equilibria with its two neighbouring solids. In rev-vdW-DF2's tests of this slab with Cl, CO and an adatom, a finer k-mesh than the energies' moved an energy of adsorption by up to 0.007 eV (0.4%), a wider cell (where the site was the same) by 0.01 eV (0.6%), and more held layers by 0.05 eV (2.7%), where the percentages are of those energies' mean size. The clean slab has no moment in rev-vdW-DF2, but r²SCAN+rVV10 has a magnetic state that is 1 meV an atom lower, which isn't used.", "method": "Plane-wave PAW DFT. rev-vdW-DF2 made the structures and vibrations, from starts that learned potentials proposed, and r²SCAN+rVV10, optB88-vdW and RPBE are single points on those structures. optB88-vdW is close kin to rev-vdW-DF2, so their agreement shows little, and RPBE has no dispersion, so it binds large fragments too weakly. A star marks what is adsorbed. Each fragment is alone in its cell on a clean face, where a film that grows is crowded and rough. Energies are electronic, with no zero-point energy unless they say so. The slab is Al32Ru32, with its lowest 32 atoms held, in a cell of 1.01 nm² by 25 Å, with a dipole correction. Its k-mesh is 2×2 shifted for structures and 3×3 for energies, which are extrapolated from a Gaussian smearing of 0.2 eV. Each energy had a search for lower electronic states. rev-vdW-DF2's also tested for a magnet, and the other methods have spin only where it found one. Free molecules and solids were relaxed in rev-vdW-DF2 too, in cells and meshes of their own, and each method has one cutoff for them and the slab. Atoms count as bonded within 1.22 times the sum of their covalent radii plus 0.1 Å, and hollows of different stacking aren't told apart. Wavenumbers are with the slab held still, so by the reduced mass the stretch of a bond to one of its atoms is too low, by up to about half where that atom is much the lighter.", "search": "The learned potential PET-MAD relaxed 112 starts, which were made by docking it at random sites. It then tried 96 changes to the lowest. Another learned potential relaxed 144 more starts. DFT relaxed 5 of the proposed structures.", "known_errors": ["Against 9 binding energies of H, O and small molecules on Ru, Rh and Ir, derived from measurements, the mean absolute error was 0.33 eV (29% of the mean size) in rev-vdW-DF2, 0.49 (43%) in r²SCAN+rVV10, 0.33 (29%) in optB88-vdW and 0.29 (25%) in RPBE. In rev-vdW-DF2, all of them were too strong. RPBE's error is mostly that of NH₃ and two alkanes, which it binds too weakly or not at all. In rev-vdW-DF2, 7 differences between them of over 0.2 eV (0.61 on average) were 25% off, and 100% had the right sign. So rev-vdW-DF2 missed our pass mark (0.2 eV and 25%, with differences under 50% off and 85% right in sign). Trends between faces are barely tested. No measured case had a halogen, a precursor or a large ligand, or was on Mo or a compound.", "A random 75 early fragments were searched again, about three times as hard and from another seed. In rev-vdW-DF2 that found a state over 0.1 eV lower (3% of a mean formation energy) in 6 of them, by at most 0.8 eV. The larger ones among them had had about 50 to 65 starts on PET-MAD, where later ones have 112."], "first_starts_that_became_something_else_on_PET-MAD": {"CHCCHCHC* + H*": 5, "cyclo[CCHCHCHCH]*": 5, "CCHCHCHC* + H*": 2}, "formation_energy_eV": {"reaction": "5 CH4(g) → CHCHCHCHC* + 8 H2(g)", "rev-vdW-DF2": 4.59, "r²SCAN+rVV10": 5.13, "optB88-vdW": 4.67, "RPBE": 6.15, "range": "1.56 eV, 30% of their mean size (0.54 eV without RPBE)", "signs": "agree"}, "in_rev-vdW-DF2": {"bonded": "C to 1 Al and 2 Ru (×2); H to 1 Ru", "bonds_to_the_slab_Å": {"C1–Ru(s)": [1.99, 2.0], "C1–Al(s)": [2.2], "C8–Ru(s)": [2.04, 2.18], "C8–Al(s)": [2.33], "H9–Ru(s)": [1.75]}, "own_bonds_Å": {"C1–C2": 1.4, "C2–H3": 1.1, "C2–C4": 1.4, "C4–H5": 1.09, "C4–C6": 1.4, "C6–H7": 1.1, "C6–C8": 1.41, "C8–H9": 1.26}, "bader_charge_e": -1.27, "bader_charges_e": {"C1": -0.71, "C2": -0.03, "H3": 0.04, "C4": -0.01, "H5": 0.03, "C6": -0.01, "H7": 0.03, "C8": -0.58, "H9": -0.02}, "work_function_eV": {"clean": 4.91, "with_it": 4.45}, "d_band_centre_of_the_bonded_atoms_when_clean_eV": -0.83, "largest_move_of_a_slab_atom_Å": 0.13, "wavenumbers_cm-1": "66 150 167 278 325 359 432 470 542 547 599 720 836 840 938 994 1131 1191 1235 1320 1377 1462 1470 1764 3023 3030 3072", "poses_and_their_eV_above_it_on_the_structures_mesh": [["C to 1 Al and 2 Ru (×2); H to 1 Ru", 0.0], ["C to 1 Al and 2 Ru (×2); C to 1 Ru; C to 1 Al and 1 Ru (×2)", 0.15], ["C to 1 Al and 2 Ru (×2); C to 1 Ru (×2); C to 1 Al and 1 Ru", 0.26], ["C to 1 Al and 2 Ru (×2); C to 1 Ru", 0.32], ["C to 1 Al and 2 Ru (×2); C to 1 Ru (×2); C to 1 Al and 1 Ru", 0.39]], "structure_Å": "C1 0.00 0.00 1.33; C2 0.39 -0.33 2.64; H3 1.13 0.29 3.15; C4 -0.10 -1.46 3.31; H5 0.28 -1.65 4.32; C6 -1.04 -2.37 2.81; H7 -1.34 -3.19 3.47; C8 -1.64 -2.28 1.54; H9 -2.71 -2.93 1.74; Al(s) 1.45 -0.97 -0.01; Ru(s) -1.25 -0.91 0.09; Ru(s) 0.48 1.47 0.07; Al(s) -0.27 -3.39 0.02; Ru(s) -2.88 -3.26 0.04"}, "run_times": ["a search for a fragment's poses with the learned potential PET-MAD (73 atoms): 407 s on 16 vCPUs (Intel Xeon).", "relaxations with a learned potential, and not DFT (73 atoms): 13 s on one shared H100.", "rev-vdW-DF2 relaxation of a slab, 6 runs (64 to 73 atoms): 22 to 213 s each on 16 vCPUs (AMD EPYC, Intel Xeon).", "rev-vdW-DF2 single point on a slab, with a search for lower electronic states, 3 runs (64 to 73 atoms): 15 to 615 s each on 16 vCPUs (AMD EPYC, Intel Xeon).", "r²SCAN+rVV10 single point on a slab, with a search for lower electronic states, 2 runs (64 to 73 atoms): 144 to 202 s each on 16 vCPUs (AMD EPYC, Intel Xeon).", "optB88-vdW single point on a slab, with a search for lower electronic states, 2 runs (64 to 73 atoms): 29 to 92 s each on 16 vCPUs (AMD EPYC, Intel Xeon).", "RPBE single point on a slab, with a search for lower electronic states, 2 runs (64 to 73 atoms): 24 to 29 s each on 16 vCPUs (AMD EPYC).", "rev-vdW-DF2 force constants of an adsorbate by finite differences in the DFT code, 2 runs (73 atoms): 286 to 322 s each on 16 vCPUs (AMD EPYC)."]}